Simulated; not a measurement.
{"formula": "NaBaScSi2O7", "space_group": "P2_1/m", "property": "orbital make-up of the electronic states", "method": {"name": "r²SCAN, with Löwdin's projections of the states", "program": "our DFT code", "known_error": "In our tests on 61 crystals, our DFT code and VASP agreed within 0.05 eV on a centre and 1 point on a share nine times in ten, but another choice of orbitals often changes a share by 10 to 60% of itself, and typically moves a centre by 0.1 eV, or by 0.3 for an early metal's d and 0.7 for a metal's p."}, "notes": ["Our DFT code projects the states on free atoms' orbitals, made orthogonal by Löwdin's method, and our own script averages over energy, so counts and shares are approximate.", "A shell's centre is the mean energy of the middle 80% of its filled states, over all its element's atoms, and its marks are the means around their 10% and 90% points. Its count includes its share of the bonds, so a formally empty shell has one too.", "What a shell has below the lowest energy that is counted, as in the 2s bands of N, O and F, is left out, so its count can be short.", "Energies are from the valence-band top, and states are counted down to −12 eV, or −17 for Ba 5p. A shell may have gaps between its marks, so its centre is a mean and needn't be a level. Weight in a distant band can pull a mark far out, and the centre too.", "The shares of the highest filled and the lowest empty state are means over any states that are degenerate with them. Those within 0.3 eV can differ, since a flatter band nearby can outweigh that state.", "The rest of the states lies in shells that aren't named, such as most elements' outer s, or in no orbital, as between the atoms. At the lowest empty state it is so large that the named shells are a poor description. Most metals' empty p shells aren't projected on, so their neighbours' counts and shares take in part of that weight.", "The empty d shell of Ba is projected on for the shares, and not for the counts.", "The d shells of Ba and Sc are wide enough to take in part of the neighbours' states, so their weight in the filled states can be too high.", "These states are calculated without spin–orbit coupling, which would split Ba 5p.", "The remaining notes are on the crystal's structure and ground state.", "The gap in r²SCAN is typically 20 to 30% too narrow, by our tests."], "values": {"filled_shells": {"Ba 5p": {"electrons_per_atom": 5.9, "centre_eV": -10.25, "lower_mark_eV": -10.5, "upper_mark_eV": -9.1}, "Sc 3d": {"electrons_per_atom": 1.2, "centre_eV": -2.75, "lower_mark_eV": -5.0, "upper_mark_eV": -1.0}, "Si 3p": {"electrons_per_atom": 0.9, "centre_eV": -3.8, "lower_mark_eV": -5.7, "upper_mark_eV": -1.8}, "O 2p": {"electrons_per_atom": 5.2, "centre_eV": -2.17, "lower_mark_eV": -5.0, "upper_mark_eV": -0.5}}, "shares_within_0.3_eV_of_the_valence_band_top_percent": {"O 2p": 97, "Ba 5d": 1, "the rest": 2}, "shares_within_0.3_eV_of_the_conduction_band_bottom_percent": {"Sc 3d": 47, "Ba 5d": 9, "O 2p": 4, "Si 3p": 4, "the rest": 36}, "shares_of_the_highest_filled_state_percent": {"O 2p": 99, "the rest": 1}, "shares_of_the_lowest_empty_state_percent": {"Ba 5d": 11, "O 2p": 2, "Si 3p": 1, "the rest": 85}}, "structure": {"cell": {"a": 6.84, "b": 5.637, "c": 8.822, "beta": 109.45}, "sites": [["Na", "2e", 0.2285, 0.25, 0.0042], ["Ba", "2e", 0.206, 0.25, 0.5343], ["Sc", "2e", 0.8001, 0.25, 0.7335], ["Si", "2e", 0.5522, 0.25, 0.3193], ["Si", "2e", 0.8584, 0.25, 0.1562], ["O", "2e", 0.6129, 0.25, 0.1515], ["O", "2e", 0.763, 0.25, 0.4752], ["O", "2e", 0.8645, 0.25, 0.9757], ["O", "4f", 0.036, 0.5092, 0.7489], ["O", "4f", 0.4183, 0.0139, 0.3146]], "relaxed_in": "r²SCAN", "starting_structure": "a measured one from the Crystallography Open Database"}, "ground_state": {"method": "r²SCAN", "program": "our DFT code", "energy_above_hull_meV_per_atom": 0, "magnetic_order": "none"}, "notes_on_the_results": {"notes": ["The highest energy at which Ba 5p holds most of the states is −9.94 eV, and the next band begins 2.90 eV above that."]}, "run_times": {"this_property": ["Our DFT code, r²SCAN single point with density of states, 2 runs (24 atoms, 60 k-points, 630-point k-mesh for the density of states): 42 to 52 s each on 16 vCPUs (AMD EPYC).", "Of these, the runs added for the analysis of the shells (methods run: r²SCAN) used 14 vCPU-minutes.", "Of these, the runs added for the analysis of the band edges (methods run: r²SCAN) used 11 vCPU-minutes.", "A calculation may also rest on runs that weren't added for it."]}}